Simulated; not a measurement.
{"formula": "CsCu2F4", "space_group": "I4_1/a", "property": "band gap", "method": {"name": "HSE06, without phonons or spin–orbit coupling", "program": "dft", "known_error": "In our tests HSE06 and r²SCAN disagreed on which magnets are half-metals, as on Co₂MnSi and Co₂FeSi, and we have no test of one spin's gap against measurement."}, "notes": ["HSE06 exaggerates a metal's splitting of the spins, and can make a half-metal of one that really has no such gap, or no moments.", "The calculation keeps the crystal's symmetry, so it could miss a gap that needs orbitals or charges to order, or atoms to pair.", "The remaining notes are on the crystal's structure and ground state.", "Without a U, r²SCAN can turn an insulating oxide or halide with moments into a metal.", "r²SCAN can give a metal moments that are too large, or that the real one lacks, and can choose the wrong order."], "caution": "The crystal's structure or ground state is in some doubt; see the notes after the results.", "structure": {"origin_choice": 2, "cell": {"a": 6.774, "c": 10.434}, "sites": [["Cs", "4a", 0, 0.25, 0.125], ["Cu", "8d", 0, 0, 0.5], ["F", "16f", 0.1456, 0.0154, 0.6618]], "relaxed_in": "r²SCAN", "starting_structure": "a calculated one from the Alexandria database"}, "values": {"band_gap_eV": 0.0, "gap_of_one_spin_eV": 3.87, "sizes_of_the_largest_moments_within_atomic_spheres_μB": {"Cu": 0.42}}, "ground_state": {"method": "r²SCAN", "program": "dft", "energy_above_hull_meV_per_atom": 92, "band_gap_eV": 0.0, "magnetic_order": "ferromagnetic", "kind_of_order_is_decided_in_this_method": false}, "notes_on_the_results": {"notes": ["It is a half-metal in HSE06: the majority spin has a gap of 3.87 eV, with the Fermi level about 2.4 eV above the gap's lower edge.", "In r²SCAN it is a half-metal too.", "The remaining notes are on the crystal's structure and ground state.", "The magnetic order is undecided, since the lowest states are too close to rank with confidence."]}, "run_times": {"this_property": ["HSE06 single point with band energies, 2 runs (14 atoms, 4×4×4 k-mesh, bands at 4 k-points, spin-polarised): 63 to 82 s each on 16 vCPUs (Intel Xeon).", "PBEsol+U single point, 2 runs (14 atoms, 16 k-points, spin-polarised): 8 to 15 s each on 4 vCPUs (Intel Xeon).", "PBEsol+U search for the lowest filling of the orbitals (14 atoms, 16 k-points, spin-polarised, light settings): 38 s on 4 vCPUs (Intel Xeon).", "Together these used 43 vCPU-minutes."]}}